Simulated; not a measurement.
{"formula": "Hf2NiCu3In2", "space_group": "P3m1", "property": "orbital make-up of the electronic states", "method": {"name": "r²SCAN, with Löwdin's projections of the states", "program": "our DFT code", "known_error": "In our tests on 61 crystals, our DFT code and VASP agreed within 0.05 eV on a centre and 1 point on a share nine times in ten, but another choice of orbitals often changes a share by 10 to 60% of itself, and typically moves a centre by 0.1 eV, or by 0.3 for an early metal's d and 0.7 for a metal's p."}, "notes": ["Our DFT code projects the states on free atoms' orbitals, made orthogonal by Löwdin's method, and our own script averages over energy, so counts and shares are approximate.", "A shell's centre is the mean energy of the middle 80% of its filled states, over all its element's atoms, and its marks are the means around their 10% and 90% points. Its count includes its share of the bonds, so a formally empty shell has one too.", "Energies are from the Fermi level, and states are counted down to −12 eV, or −17 for Hf 5d, In 5s and In 5p. A shell may have gaps between its marks, so its centre is a mean and needn't be a level. Weight in a distant band can pull a mark far out, and the centre too.", "Densities of states are of both spins, and are converged to about 5%, except beside narrow peaks and in dips. Those at the Fermi level are averaged over about 0.1 eV, so beside a steep edge they take in its tail.", "The rest of the states lies in shells that aren't named, such as most elements' outer s, or in no orbital, as between the atoms. Most metals' empty p shells aren't projected on, so their neighbours' counts and shares take in part of that weight.", "These states are calculated without spin–orbit coupling, which would split Hf 5d and In 5p."], "structure": {"cell": {"a": 4.347, "c": 7.925}, "sites": [["Hf", "1a", 0, 0, 0], ["Hf", "1b", "1/3", "2/3", 0.4926], ["Ni", "1a", 0, 0, 0.3333], ["Cu", "1a", 0, 0, 0.6477], ["Cu", "1b", "1/3", "2/3", 0.1535], ["Cu", "1b", "1/3", "2/3", 0.845], ["In", "1c", "2/3", "1/3", 0.253], ["In", "1c", "2/3", "1/3", 0.7522]], "relaxed_in": "r²SCAN", "starting_structure": "a calculated one from the Open Quantum Materials Database"}, "values": {"filled_shells": {"Hf 5d": {"electrons_per_atom": 3.2, "centre_eV": -2.44, "lower_mark_eV": -5.7, "upper_mark_eV": -0.4}, "Ni 3d": {"electrons_per_atom": 8.8, "centre_eV": -2.0, "lower_mark_eV": -3.3, "upper_mark_eV": -1.1}, "Cu 3d": {"electrons_per_atom": 9.7, "centre_eV": -3.59, "lower_mark_eV": -4.4, "upper_mark_eV": -2.5}, "In 5s": {"electrons_per_atom": 1.2, "centre_eV": -6.58, "lower_mark_eV": -8.7, "upper_mark_eV": -2.4}, "In 5p": {"electrons_per_atom": 2.7, "centre_eV": -3.16, "lower_mark_eV": -6.4, "upper_mark_eV": -0.6}}, "states_at_the_fermi_level_per_eV_per_atom": 0.34, "mean_states_per_eV_per_atom_in_ranges_from_the_fermi_level": {"−1.5 to 0 eV": 0.59, "−0.3 to 0 eV": 0.43, "0 to 0.3 eV": 0.35, "0 to 1.5 eV": 0.31}, "shares_at_the_fermi_level_percent": {"Hf 5d": 47, "In 5p": 19, "Ni 3d": 15, "Cu 3d": 10, "In 5s": 1, "the rest": 9}, "states_at_the_fermi_level_per_eV_per_atom_of_its_element": {"Hf 5d": 0.64, "Ni 3d": 0.41, "Cu 3d": 0.087, "In 5s": 0.011, "In 5p": 0.26}}, "ground_state": {"method": "r²SCAN", "program": "our DFT code", "energy_above_hull_meV_per_atom": 17, "magnetic_order": "none"}, "notes_on_the_results": {"notes": ["Within 1.5 eV of the Fermi level the density of states, per eV and atom and averaged over about 0.1 eV, is highest (0.73) at −1.10 eV. Within 1.5 eV of the Fermi level it is lowest (0.24) at +1.20 eV."]}, "run_times": {"this_property": ["Our DFT code, r²SCAN single point with density of states (8 atoms, 500 k-points, 2,601-point k-mesh for the density of states): 43 s on 16 vCPUs (AMD EPYC)."]}}